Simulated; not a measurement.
{"formula": "TlCuInF6", "space_group": "Imma", "property": "relaxed structure and formation energy", "method": {"name": "r²SCAN+U (U = 3 eV on Cu)", "program": "our DFT code", "known_error": "On oxides, oxysalts and halides of mono- and divalent Cu in our tests, each left out of the fit of its elements' energies, it missed measured formation enthalpies by 0.02 eV per atom on average. Its competing phases and elements may have used any of our builds. Put on one zero, their energies agreed within 0.13 meV per atom in nine of ten, but about one magnetic run in fifty ended in another state."}, "notes": ["The values with spin–orbit coupling rest on a further run, with no atom moved and the spins started along c. All the others leave it out. In our tests on six compounds, our DFT code and VASP differed by 0.01 eV per atom on average in the coupling's effect on the formation energy.", "The hull is built from a list of measured and predicted phases of these elements, in the same method. Most of those were relaxed by a learned potential and then loosely by DFT, which in a few left the potential's cell as it was.", "The energies of the metals with a U, and of O₂, F₂ and Cl₂, each have a shift that is fitted to measured formation enthalpies.", "A label such as F1 counts that element's sites, in the structure's order.", "The formation energy is relative to hcp Tl, Cu's fitted energy, tetragonal In and F₂'s fitted energy.", "Our list of phases has no other structure of this formula, so none was compared.", "In our tests on five chlorides and bromides, the gap in r²SCAN with a U was up to 1.5 eV too narrow. We have tested no fluoride, whose gap may be several eV too narrow.", "r²SCAN+U can choose the wrong magnetic order, or give one to a crystal that really has none.", "Where Cu is beyond divalent, the gap and the moments can be false: r²SCAN with a U gave both to LaCuO₃, whose films are paramagnetic metals (Wang et al., arXiv:2504.07369, 2025)."], "caution": "Some of these results are doubtful; see the notes after them.", "structure": {"cell": {"a": 7.165, "b": 7.788, "c": 11.071}, "sites": [["Tl", "4e", 0, 0.25, 0.5366], ["Cu", "4c", 0.25, 0.25, 0.25], ["In", "4a", 0, 0, 0], ["F", "4e", 0, 0.25, 0.2955], ["F", "4e", 0, 0.25, 0.9278], ["F", "16j", 0.2165, 0.0673, 0.1142]], "relaxed_in": "r²SCAN+U (U = 3 eV on Cu)", "before_relaxation": {"source": "a calculated one from the Alexandria database", "space_group": "Imma", "cell": {"a": 7.42, "b": 7.882, "c": 10.935}, "sites": [["Tl", "4e", 0, 0.25, 0.5457], ["Cu", "4c", 0.25, 0.25, 0.25], ["In", "4a", 0, 0, 0], ["F", "4e", 0, 0.25, 0.3014], ["F", "4e", 0, 0.25, 0.9235], ["F", "16j", 0.2137, 0.0663, 0.1162]]}}, "values": {"formation_energy_eV_per_atom": -2.311, "energy_above_hull_meV_per_atom": 29, "band_gap_eV": 2.81, "gap_is_direct": false, "least_direct_gap_eV": 2.89, "density_g_per_cm3": 5.34, "volume_Å3_per_atom": 17.16, "magnetic_order": "antiferromagnetic", "kind_of_order_is_decided_in_this_method": true, "net_moment_μB_per_formula_unit": 0.0, "formation_energy_with_spin_orbit_eV_per_atom": -2.288, "band_gap_with_spin_orbit_eV": 2.8, "dimensions_of_bonding": 3, "is_polar": false, "nearest_neighbours_Å": {"Cu–F": 1.86, "In–F": 2.07, "Tl–F": 2.67}, "neighbours": {"Tl": "5 F (1 at 2.67 and 4 at 2.99 Å) [4 more F at 3.31 Å]", "Cu": "6 F (2 at 1.86 and 4 at 2.08 Å) [CuF₆ octahedron, uneven bonds, angles 85 to 95°]", "In": "6 F (4 at 2.07 and 2 at 2.10 Å) [InF₆ octahedron, angles 83 to 97°]", "F1": "2 Cu at 1.86 Å (149° apart) and 1 Tl at 2.67 Å", "F2": "2 In at 2.10 Å (135° apart)", "F3": "1 In at 2.07 Å, 1 Cu at 2.08 Å (In–F–Cu 134°) and 1 Tl at 2.99 Å"}, "shortest_distances_of_other_pairs_Å": {"Cu–Cu": 3.58, "Tl–Cu": 3.64, "Cu–In": 3.83, "In–In": 3.89, "Tl–Tl": 3.98}, "lowest_mixture_of_other_formulas": [{"formula": "TlIn2F7", "space_group": "Cmmm", "share_of_atoms": 0.556, "formation_energy_eV_per_atom": -2.681, "structure_is_from": "Alexandria"}, {"formula": "TlCuF3", "space_group": "I4/mcm", "share_of_atoms": 0.278, "formation_energy_eV_per_atom": -1.937, "structure_is_from": "our own calculations"}, {"formula": "CuF2", "space_group": "P2_1/c", "share_of_atoms": 0.167, "formation_energy_eV_per_atom": -1.878, "structure_is_from": "the Materials Project"}], "energy_above_that_mixture_meV_per_atom": 29}, "notes_on_the_results": {"notes": ["DFT reaches this structure both by itself and after a learned potential has taken the relaxation's first steps. No distortion of lower symmetry was looked for, except any that an order of spins or orbitals brings, so the crystal may be unstable against one.", "Through its 5 F, Tl shares faces with 2 Cu, and corners with 4 In. Through its 6 F, Cu shares faces with 2 Tl, and corners with 2 Cu (Cu–F–Cu 149°) and 4 In. Through its 6 F, In shares corners with 4 Tl, 4 Cu and 2 In (In–F–In 135°).", "Occupations of the d shells' natural orbitals, out of 1 for each spin, with U = 3 eV on Cu: Cu, majority 1.00 × 2, 0.99 × 3 and minority 1.00 × 3, 0.99, 0.18.", "The electrons with a U may settle in several states, and this is the lowest that a search found in this cell.", "The band gap is indirect, from Γ to the zone-boundary point k = (0.5, 0, 0.5). The least direct gap lies at the zone-boundary point k = (0.5, 0, 0.5). Here k is in the reciprocal axes of the conventional cell."]}, "run_times": {"relaxation_and_ground_state": ["The learned potential PET-MAD, first guess at the structure, which DFT may not use (18 atoms): 11 s on 4 vCPUs (AMD EPYC).", "Our DFT code, r²SCAN+U single point, 12 runs: from 12 s (18 atoms, 32 k-points, light settings) to 65 s (36 atoms, 16 k-points, spin-polarised, light settings) on 4 vCPUs (Intel Xeon), summing to 6.3 min.", "Our DFT code, r²SCAN+U single point, 4 runs (spin-polarised, light settings): from 8 s (36 atoms, 24 k-points) to 63 s (72 atoms, 8 k-points) on 16 vCPUs, summing to 1.8 min.", "Our DFT code, r²SCAN+U search for the lowest filling of the orbitals, 3 runs (18 atoms, 2×2×2 k-mesh, spin-polarised, light settings): 23 to 83 s each on 4 vCPUs (Intel Xeon), summing to 3.1 min.", "Our DFT code, r²SCAN+U relaxation, 4 runs (18 atoms, spin-polarised): from 9 s (128 k-points, 2 steps) to 60 s (128 k-points, 5 steps) on 16 vCPUs, summing to 2.2 min.", "Our DFT code, r²SCAN+U single point with band energies, 3 runs (18 atoms, spin-polarised): from 15 s (3×3×3 k-mesh, bands at 16 k-points) to 29 s (128 k-points, bands at 37 k-points) on 16 vCPUs (Intel Xeon), summing to 64 s.", "Our DFT code, r²SCAN+U+SOC single point with band energies (18 atoms, 3×3×3 k-mesh, bands at 16 k-points): 29 s on 16 vCPUs (Intel Xeon).", "Together these used 2.1 vCPU-hours."]}}